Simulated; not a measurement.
{"material": "amorphous Hf₉₁Ti₉ oxide", "family": "amorphous high-κ oxides", "design": {"base": "Hf", "second": "Ti", "second_percent": 9, "third": null, "third_percent": 0, "fourth": null, "fourth_percent": 0, "nitrogen": 0}, "nominal_atomic_percent": {"Hf": 30.33, "O": 66.67, "Ti": 3.0}, "method": "One cell of this glass, which learned potentials quenched from the melt and DFT then relaxed. One cell's values scatter about the glass's. Springs kept the hot anions from pairing. So fast a quench leaves more disorder than a real glass has, and the composition may really crystallise or unmix. VASP then calculated the cells in r²SCAN+rVV10 at one k-point, without spin. A cell counts as relaxed if no force is over 0.15 eV/Å. A learned potential proposes how the ions follow a strain or a field, and directions in which it slides are pinned. That can leave one cell's modulus a fifth too high. The moduli are Voigt's averages, an upper bound. Neighbours are counted within 1.32 times the cation's usual distance to its three nearest anions, and their means are over the cations. The mean bond length averages each kind of bond's median. The formation energy is from the elements' crystals and molecules, whose runs had their own cutoff and k-meshes, with no correction. The electrons' responses are plain r²SCAN's. The spectrum is of independent electrons on a finer mesh, with the empty bands raised by HSE06's shift. Tauc's line is fitted where α is 30,000 to 200,000 per cm, and no gap is given where it ends well below the cells' lowest transitions. The index is at 633 nm, from ε∞ in a finite field, with that spectrum's dispersion.", "check_against_measurements": {"summary": "Against measurements on dense films and bulk glasses of oxides and oxynitrides, this method's mean error, and its root-mean-square error in a change, were: density 1% low and 5% (45 cases); Young's modulus 18% low and 21% (29 cases); index 1% high and 3% (34 cases); dielectric constant κ 3% low and 37% (76 cases); Tauc gap 13% low and 23% (31 cases, and 1 with no value). Over amorphous materials of all sorts, they were 1% high and 2% for 50 bond lengths, and 1% high and 13% for 53 coordination numbers. No formation energy or thermal conductivity was compared.", "properties": {"density": {"bar": "met", "least_change_taken_as_resolved": "12%"}, "Young's modulus": {"bar": "missed, with an error in a change of 21% (23% among films), against a bar of 11% and 64% for predicting no change", "least_change_taken_as_resolved": "26%"}, "refractive index": {"bar": "missed, with an error in a change of 4.1% among films, against a bar of 3.5% and 19% for predicting no change", "least_change_taken_as_resolved": "7%"}, "dielectric constant κ": {"bar": "missed, with an error in a change of 37% (45% among films), against a bar of 15% and 90% for predicting no change", "least_change_taken_as_resolved": "57%"}, "Tauc gap": {"bar": "missed, with an error in a change of 23%, against a bar of 9% and 39% for predicting no change", "least_change_taken_as_resolved": "26%"}, "mean bond length": {"bar": "missed, with an error in a change of 2.7% among films, against a bar of 2% and 22% for predicting no change", "least_change_taken_as_resolved": "4%"}, "mean coordination number": {"bar": "missed, with an error in a change of 13% (15% among films), against a bar of 10% and 69% for predicting no change", "least_change_taken_as_resolved": "17%"}}}, "atoms_in_the_cell": {"Hf": 30, "O": 66, "Ti": 3}, "density_g_per_cm3": 8.795, "youngs_modulus_gpa": 154.694, "mean_coordination": 6.152, "mean_bond_length_angstrom": 2.082, "formation_energy_ev_per_atom": -3.701, "static_dielectric_constant": 18.067, "refractive_index": 2.087, "tauc_gap_ev": 4.468, "bulk_modulus_gpa": 123.761, "shear_modulus_gpa": 59.881, "electronic_dielectric_constant": 4.226, "hse06_gap_between_levels_at_gamma_ev": 4.875, "failures": [], "structure_from_the_learned_potential": {"cubic_cell_side_angstrom": 10.768, "positions_angstrom": {"Hf": [[5.07, 9.951, 8.939], [7.404, 7.087, 3.815], [6.321, 5.099, 9.885], [2.615, 3.984, 2.279], [5.282, 7.631, 0.858], [9.262, 9.809, 4.562], [2.569, 4.029, 9.658], [7.914, 8.626, 9.702], [2.18, 7.104, 1.202], [9.992, 3.719, 8.933], [9.326, 1.622, 0.58], [6.031, 10.205, 5.312], [9.892, 4.55, 2.061], [8.218, 2.063, 4.033], [5.402, 7.234, 6.937], [7.114, 4.424, 6.802], [3.267, 4.134, 6.035], [1.478, 1.552, 7.362], [0.468, 7.055, 3.92], [10.095, 8.22, 1.117], [8.705, 0.939, 7.484], [5.429, 2.212, 0.147], [10.541, 3.917, 5.5], [3.77, 7.194, 4.152], [6.877, 10.347, 1.717], [4.619, 1.751, 3.385], [1.056, 9.297, 6.238], [2.239, 8.783, 9.188], [2.351, 0.698, 0.879], [6.197, 4.537, 2.334]], "O": [[5.581, 6.136, 3.481], [8.445, 0.201, 2.962], [7.981, 4.479, 8.711], [5.215, 5.661, 0.923], [8.392, 3.656, 5.394], [7.524, 8.822, 4.926], [4.699, 0.749, 1.392], [5.748, 10.748, 7.219], [9.945, 3.605, 0.213], [5.282, 3.653, 6.366], [1.19, 7.735, 7.698], [4.664, 3.821, 9.748], [1.375, 5.368, 5.747], [1.035, 8.306, 2.431], [1.973, 0.318, 5.66], [7.236, 1.188, 0.562], [7.069, 2.289, 7.415], [2.563, 1.247, 2.913], [3.343, 2.414, 7.457], [1.066, 8.384, 10.743], [7.995, 5.486, 2.558], [0.033, 6.261, 1.522], [4.051, 6.056, 5.796], [4.957, 8.483, 5.245], [10.242, 2.372, 7.183], [10.141, 4.987, 7.208], [3.197, 10.344, 10.121], [8.842, 2.757, 2.267], [10.351, 8.154, 5.378], [1.545, 2.818, 5.671], [6.792, 6.974, 10.34], [9.283, 7.975, 3.111], [3.877, 8.629, 7.927], [8.611, 9.614, 0.679], [4.587, 3.249, 1.852], [4.829, 1.234, 5.38], [6.395, 2.852, 3.555], [1.457, 10.353, 8.053], [9.413, 7.499, 10.165], [5.756, 5.627, 8.017], [2.347, 5.954, 3.105], [2.684, 2.527, 0.407], [6.418, 8.449, 8.181], [0.326, 10.433, 3.807], [2.102, 8.066, 4.912], [5.13, 1.241, 9.16], [2.747, 5.053, 7.879], [6.848, 3.716, 0.519], [0.369, 0.708, 0.804], [9.161, 1.82, 9.365], [3.778, 7.976, 2.226], [8.427, 10.135, 8.544], [3.558, 3.549, 4.085], [6.998, 6.293, 5.798], [0.737, 5.192, 9.289], [1.174, 2.686, 9.015], [5.842, 0.053, 3.433], [0.786, 3.487, 2.609], [10.225, 2.068, 4.475], [10.169, 5.293, 4.032], [3.548, 7.613, 10.435], [6.036, 9.431, 10.675], [10.11, 10.491, 6.349], [2.471, 5.141, 0.597], [7.875, 0.554, 5.477], [6.601, 8.32, 2.299]], "Ti": [[5.222, 1.878, 7.2], [1.047, 5.885, 7.579], [1.128, 1.166, 4.212]]}}, "structure_relaxed_by_dft": {"cubic_cell_side_angstrom": 10.736, "positions_angstrom": {"Hf": [[5.056, 9.905, 8.915], [7.394, 7.062, 3.813], [6.302, 5.076, 9.856], [2.595, 3.948, 2.268], [5.27, 7.607, 0.849], [9.245, 9.777, 4.554], [2.558, 4.003, 9.617], [7.905, 8.591, 9.676], [2.174, 7.069, 1.187], [9.959, 3.708, 8.914], [9.292, 1.604, 0.592], [6.023, 10.171, 5.299], [9.838, 4.548, 2.044], [8.173, 2.052, 4.028], [5.354, 7.216, 6.927], [7.086, 4.412, 6.784], [3.26, 4.123, 6.013], [1.454, 1.551, 7.333], [0.481, 7.009, 3.913], [10.083, 8.225, 1.134], [8.689, 0.939, 7.46], [5.406, 2.201, 0.149], [10.494, 3.914, 5.47], [3.77, 7.169, 4.125], [6.863, 10.307, 1.72], [4.603, 1.749, 3.385], [1.078, 9.273, 6.198], [2.228, 8.759, 9.15], [2.364, 0.672, 0.88], [6.164, 4.526, 2.327]], "O": [[5.563, 6.122, 3.466], [8.44, 0.195, 2.95], [7.956, 4.445, 8.686], [5.186, 5.637, 0.908], [8.358, 3.646, 5.366], [7.515, 8.791, 4.93], [4.663, 0.732, 1.395], [5.696, 10.706, 7.194], [9.921, 3.583, 0.22], [5.256, 3.642, 6.357], [1.18, 7.727, 7.666], [4.652, 3.799, 9.707], [1.348, 5.388, 5.698], [1.047, 8.288, 2.432], [1.971, 0.341, 5.629], [7.205, 1.185, 0.568], [7.05, 2.275, 7.375], [2.556, 1.298, 2.891], [3.322, 2.403, 7.448], [1.069, 8.363, 10.708], [7.963, 5.477, 2.519], [0.056, 6.253, 1.555], [4.031, 6.031, 5.771], [4.96, 8.447, 5.213], [10.203, 2.382, 7.157], [10.104, 4.975, 7.188], [3.202, 10.311, 10.077], [8.814, 2.748, 2.273], [10.335, 8.135, 5.365], [1.539, 2.832, 5.654], [6.785, 6.947, 10.316], [9.258, 7.962, 3.111], [3.86, 8.579, 7.879], [8.597, 9.609, 0.667], [4.568, 3.23, 1.839], [4.81, 1.235, 5.371], [6.364, 2.854, 3.552], [1.48, 10.334, 8.019], [9.4, 7.458, 10.172], [5.744, 5.61, 7.991], [2.348, 5.928, 3.089], [2.679, 2.504, 0.391], [6.393, 8.412, 8.167], [0.345, 10.397, 3.797], [2.114, 8.054, 4.886], [5.124, 1.224, 9.139], [2.722, 5.042, 7.84], [6.834, 3.699, 0.525], [0.373, 0.691, 0.817], [9.143, 1.8, 9.34], [3.765, 7.953, 2.208], [8.392, 10.088, 8.496], [3.56, 3.56, 4.068], [6.979, 6.266, 5.771], [0.735, 5.18, 9.267], [1.157, 2.67, 8.994], [5.848, 0.075, 3.432], [0.758, 3.492, 2.655], [10.178, 2.046, 4.479], [10.083, 5.293, 4.026], [3.542, 7.588, 10.385], [6.029, 9.399, 10.651], [10.102, 10.482, 6.336], [2.461, 5.11, 0.587], [7.855, 0.544, 5.466], [6.583, 8.3, 2.303]], "Ti": [[5.196, 1.867, 7.194], [1.029, 5.878, 7.548], [1.116, 1.186, 4.187]]}}, "run_times": ["melt and quench on the learned potential PET-MAD-S 1.6 (with VASP's single points, to correct its pressure), 6 runs (99 atoms): 3,977 to 16,218 s each on 4 vCPUs (AMD EPYC, Intel Xeon).", "r²SCAN+rVV10 relaxation in VASP, 6 runs (99 atoms): 552 to 1,686 s each on 16 vCPUs (AMD EPYC).", "r²SCAN response to a field in VASP, 4 runs (99 atoms): 1,567 to 1,959 s each on 16 vCPUs (AMD EPYC, Intel Xeon).", "r²SCAN+rVV10 force constants in VASP, 4 runs (99 atoms): 880 to 2,991 s each on 16 vCPUs (AMD EPYC).", "r²SCAN+rVV10 elastic constants in VASP, 6 runs (99 atoms): 1,324 to 3,676 s each on 16 vCPUs (AMD EPYC).", "HSE06 levels in VASP, 4 runs (99 atoms): 252 to 364 s each on 16 vCPUs (AMD EPYC).", "r²SCAN optical spectrum in VASP, 4 runs (99 atoms): 450 to 856 s each on 16 vCPUs (AMD EPYC, Intel Xeon)."]}